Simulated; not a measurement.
{"reaction": "[Fe(H₂O)₆]²⁺ + C₂O₄²⁻ ⇌ [Fe(C₂O₄)(H₂O)₄] + 2 H₂O", "what": "Binding of C₂O₄²⁻, to give Fe(II) with 1 × oxalate, at a net charge of 0", "ligand": {"name": "oxalate", "as_a_neutral_molecule": "C₂H₂O₄", "SMILES_without_its_movable_protons,_and_with_its_donors_numbered": "[O-:1]C(=[O:2])C([O-:3])=[O:4]"}, "about": "An equilibrium in water at 25 °C and infinite dilution, of the sort that decides what wet etches, cleans and polishes dissolve and keep in solution. A complex here has one central atom, and is given in its lowest form found, with whatever number of bound waters that has. Ions and ligands are crossed to fill series, so many of these species would really precipitate, polymerise or react further, or form too slowly to be seen, and none of that is considered.", "series": ["Binding of C₂O₄²⁻, to give M(II) with 1 × oxalate, at a net charge of 0", "Binding of L, with a charge of −2, to give Fe(II) with 1 × L, at a net charge of 0", "Binding of C₂O₄²⁻, to give Fe(II) with n × oxalate, at a net charge of +2 − 2n"], "method": {"solvent": "There are two models of the water, both inside a continuum. The fuller one gives each solute 12 explicit outer waters, beyond any that are bound to its centre. The other has no outer waters. The continuum has no hydrogen bonds, and hydrates small or highly charged ions too weakly, so without outer waters a reaction that neutralises charge is often too favourable by many powers of ten.", "structures": "The learned potential OrbMol-v2, with a cheap continuum and corrections from DFT, searched the number of bound waters, the donors, the protons' places, the shape and the conformation. The lowest forms were then relaxed in B3LYP-D4 by PySCF, in C-PCM water with SMD's radii, with def2-SVP on H to F, def2-TZVP on heavier atoms (less the main groups' f functions), and diffuse functions on N, chalcogens and halogens. They were ranked by their free energy in ωB97M-V, the main method, less 8 kJ/mol for each bound water, which is our estimate of its gain from outer waters. The lowest was given outer waters, as were any close second and any likely form with one or two more bound waters, which may last only among outer ones. The lowest of those was then taken, by that method and the potential's vibrations, or by DFT's own where those were in doubt. It's used in every method. The model with no outer waters uses the form from which that cluster was begun, which needn't be its own lowest. Except under its clusters, a species is described below as it is with no outer waters.", "outer_waters": "The learned potential searched about 250 arrangements of the outer waters on that form, and B3LYP-D4 relaxed the whole of the likeliest cluster in which the solute keeps its protons and ligands. Its vibrations are from one-sided differences of DFT's forces, less the potential's estimate of their anharmonic error. A solute X has the chemical potential of X(H₂O)₁₂, less that of (H₂O)₁₂ at a twelfth of the liquid's concentration. One minimum so stands for the liquid's many arrangements. Bound waters may come off as it relaxes, which leaves more than 12 outer ones, and those further ones are subtracted at water's own chemical potential. The solute's conformation isn't searched again among the waters, so it may keep an inner hydrogen bond that they would really open. A free ligand, or an ion with only water's ligands, usually has the mean of two or three independent searches. Any CCSD(T) value with outer waters is ωB97M-V's, plus what CCSD(T) changes in the reaction without them, in which each proton is for this counted as H₃O⁺ less H₂O. There is none if a species has another form among the waters.", "free_energies": "All methods share the terms for nuclear motion: a rigid rotor with B3LYP-D4's unscaled harmonic vibrations, from differences of its forces, with Grimme's free-rotor entropy for modes under about 100 cm⁻¹. Small imaginary wavenumbers, which waters' nearly free turns often give, count as real. The terms include the spin's multiplicity and the symmetry number, which for a complex and its clusters is that of its donors on the nearest ideal polyhedron, halved if it's chiral and its ligand isn't. A linear complex has the whole molecule's, if that is larger. Other forms, conformers and orbital degeneracy aren't counted. Solutes are at 1 mol/L, and water is the pure liquid.", "energies": "Final energies are single points by PySCF, in the def2-TZVPD basis with density fitting, in SMD's continuum of water at 25 °C, with SMD18's radii for Br and I and at least 2 Å for each metal. Elements past Kr have def2's scalar-relativistic core potentials, and there is no other relativity, no spin–orbit coupling and no counterpoise correction. The second continuum is C-PCM, with 1.2 times the van der Waals radii (1.32 Å for H, and at least 2.4 Å for metals) and no surface tensions. The values in a vacuum are on the same structures. There most ions with two or more negative charges don't bind their last electrons, which only the basis holds in. Open shells are unrestricted. Several fillings of the centre's open shell were tried where its levels lie close.", "water": "With outer waters, a water molecule's chemical potential is the step from (H₂O)₁₂ to (H₂O)₁₃, by the means of about 16 searches of each. Without them, it's that of one molecule in the continuum, at 55.34 mol/L.", "properties": "Charges, spins and Wiberg's bond orders are of ωB97M-V's orbitals in SMD, in intrinsic atomic orbitals that are built on the free atoms' Hartree–Fock orbitals. The frontier levels are that calculation's too, where the lowest empty one is often a diffuse state, and the dipole is about the centre of mass.", "tests": "Of 464 species that were searched again with twice the starts, 13 came out over 14 kJ/mol lower with outer waters, which is 2.5 powers of ten in a constant, and 13 as much higher. The largest fall was 25 kJ/mol. Of 925 searches of outer waters on ions that had several, 1 ended over 25 kJ/mol above their middle one, or the lower of two. Such a stray is left out, but wouldn't be noticed in a complex with a ligand, which nearly always has only one. In 189 reactions with no outer waters, ωB97M-V/def2-QZVPPD was 2.9 kJ/mol from the main method on average (4.2% of their free energies' mean size). In 189 reactions with no outer waters, ωB97M-V by Psi4 was 0.9 kJ/mol from the main method on average (1.3% of their free energies' mean size).", "runs": "The runs below include those on rival forms, whose warnings needn't apply to the forms that are used."}, "results": [{"model": "with 12 outer waters", "equation": "[Fe(H₂O)₆]²⁺ + C₂O₄²⁻ ⇌ [Fe(C₂O₄)(H₂O)₄] + 2 H₂O", "known_error": "Against 553 binding constants that were measured, or follow from measured constants, ωB97M-V's values with 12 outer waters were 2.5 powers of ten off on average (50% of their mean size), with a mean error of +1.8. The other methods' average misses were: PBE0-D3(BJ) 3.3, r²SCAN-D4 2.9, CCSD(T) 2.5 (on 131). Between like-charged cases that differ only in the ion or the ligand, the 2741 changes were off by 67% of their measured mean size, and 92% of the 1754 of a power of ten or more had the right sign. Within one oxidation state, the 2708 changes were off by 67% of their measured mean size, and 92% of the 1736 of a power of ten or more had the right sign. The check of ωB97M-V, whose marks were 2 powers of ten, 50% and 85%, was missed. For the 172 with a ligand that we class, like this one, as binding by two donors, the mean error was +2.3, with a standard deviation of 1.8. For the 77 with this case's charges, the mean error was +2.1, with a standard deviation of 2.1. For the 8 with this ion, the mean error was +4.6, with a standard deviation of 3.8. For the 9 with this ligand, the mean error was +1.9, with a standard deviation of 1.5.", "scatter": "Independent searches of one solute's outer waters scatter by about 6 kJ/mol, which here is a standard deviation of about 1.3 in the value.", "log₁₀ K of binding": {"ωB97M-V": 6.3, "PBE0-D3(BJ)": 7.1, "r²SCAN-D4": 6.7}, "agreement": "The 3 methods agree in sign, and span 0.8, or 13% of ωB97M-V's value. They share the structures and the model of the water, whose errors aren't in that spread."}, {"model": "with no outer waters", "equation": "[Fe(H₂O)₆]²⁺ + C₂O₄²⁻ ⇌ [Fe(C₂O₄)(H₂O)₄] + 2 H₂O", "known_error": "Against 553 binding constants that were measured, or follow from measured constants, ωB97M-V's values with no outer waters were 9.3 powers of ten off on average (185% of their mean size), with a mean error of +9.3. The other methods' average misses were: PBE0-D3(BJ) 10.0, r²SCAN-D4 10.1, LC-ωPBE-D3(BJ) 10.4, CCSD(T) 9.1 (on 188). Between like-charged cases that differ only in the ion or the ligand, the 2741 changes were off by 121% of their measured mean size, and 93% of the 1754 of a power of ten or more had the right sign. Within one oxidation state, the 2708 changes were off by 120% of their measured mean size, and 93% of the 1736 of a power of ten or more had the right sign. The check of ωB97M-V, whose marks were 2 powers of ten, 50% and 85%, was missed. For the 172 with a ligand that we class, like this one, as binding by two donors, the mean error was +9.8, with a standard deviation of 4.6. For the 77 with this case's charges, the mean error was +10.2, with a standard deviation of 3.4. For the 8 with this ion, the mean error was +8.9, with a standard deviation of 8.7. For the 9 with this ligand, the mean error was +8.8, with a standard deviation of 1.9.", "log₁₀ K of binding": {"ωB97M-V": 13.7, "PBE0-D3(BJ)": 13.4, "r²SCAN-D4": 14.3, "LC-ωPBE-D3(BJ)": 14.0}, "agreement": "The 4 methods agree in sign, and span 0.9, or 7% of ωB97M-V's value. They share the structures and the model of the water, whose errors aren't in that spread.", "in_another_continuum": {"ωB97M-V in C-PCM": 19.2}}], "free_energy's_parts_kJ_per_mol": {"ωB97M-V energy in a vacuum": -1472.2, "ωB97M-V SMD solvation": 1406.5, "B3LYP-D4 nuclear motion, with spin and symmetry": -12.5, "total with no outer waters": -78.2, "ωB97M-V change to the model with outer waters": 42.4, "total with 12 outer waters": -35.8}, "species": [{"species": "[Fe(H₂O)₆]²⁺", "spin": "quintet", "spins_tried": ["quintet"], "ωB97M-V_⟨S²⟩": 6.005, "coordination_number": 6, "shape": "octahedral", "bonds_to_the_centre": [{"donor": "H₂O", "B3LYP-D4_lengths_Å": [2.141, 2.148, 2.154, 2.154, 2.155, 2.157], "ωB97M-V_bond_orders": [0.17, 0.17, 0.16, 0.16, 0.16, 0.16]}], "ωB97M-V_charges_e": {"Fe": 1.45, "H₂O, on average": 0.09}, "ωB97M-V_spin_on_the_centre": 3.8, "most_positive_proton": {"on": "O", "ωB97M-V_charge_e": 0.437, "B3LYP-D4_bond_length_Å": 0.971}, "ωB97M-V_levels_eV": {"highest filled": -8.986, "lowest empty": 0.289}, "ωB97M-V_dipole_D": 6.34, "ωB97M-V_SMD_solvation_energy_kJ_per_mol": -913.9, "B3LYP-D4_zero_point_energy_kJ_per_mol": 380.4, "symmetry_number": 24, "searched": {"relaxations by the learned potential": 264, "constitutions ranked by DFT": 10, "forms that DFT began to relax": 6}, "other_forms": [{"form": "[Fe(H₂O)₅]²⁺", "spin": "quintet", "shape": "trigonal bipyramidal", "donors": {"H₂O": 5}, "free_energy_above_it_with_no_outer_waters_kJ_per_mol": {"ωB97M-V": 20.1, "PBE0-D3(BJ)": 16.0, "r²SCAN-D4": 21.0, "LC-ωPBE-D3(BJ)": 14.2}}], "its_clusters_with_outer_waters": [{"hydrogen_bonds_given_to_the_outer_waters": 12, "hydrogen_bonds_taken_from_them": 2, "ωB97M-V_charge_on_them_e": 0.67, "B3LYP-D4_bonds_to_the_centre_Å": {"H₂O": [2.131, 2.146, 2.166, 2.175, 2.197, 2.209]}, "ωB97M-V_chemical_potential_less_that_with_no_outer_waters_kJ_per_mol": -25.3}, {"hydrogen_bonds_given_to_the_outer_waters": 11, "hydrogen_bonds_taken_from_them": 3, "ωB97M-V_charge_on_them_e": 0.6, "B3LYP-D4_bonds_to_the_centre_Å": {"H₂O": [2.154, 2.155, 2.157, 2.172, 2.178, 2.193]}, "ωB97M-V_chemical_potential_less_that_with_no_outer_waters_kJ_per_mol": -16.6}, {"hydrogen_bonds_given_to_the_outer_waters": 12, "hydrogen_bonds_taken_from_them": 3, "ωB97M-V_charge_on_them_e": 0.61, "B3LYP-D4_bonds_to_the_centre_Å": {"H₂O": [2.089, 2.152, 2.157, 2.18, 2.237, 2.241]}, "ωB97M-V_chemical_potential_less_that_with_no_outer_waters_kJ_per_mol": -15.1}]}, {"species": "C₂O₄²⁻", "spin": "singlet", "ωB97M-V_most_negative_donor's_charge_e": -0.78, "ωB97M-V_levels_eV": {"highest filled": -8.676, "lowest empty": 1.176}, "ωB97M-V_dipole_D": 0.0, "ωB97M-V_SMD_solvation_energy_kJ_per_mol": -932.7, "B3LYP-D4_zero_point_energy_kJ_per_mol": 61.3, "symmetry_number": 4, "searched": {"relaxations by the learned potential": 176, "constitutions ranked by DFT": 1, "forms that DFT began to relax": 2}, "its_clusters_with_outer_waters": [{"hydrogen_bonds_given_to_the_outer_waters": 0, "hydrogen_bonds_taken_from_them": 8, "ωB97M-V_charge_on_them_e": -0.58, "ωB97M-V_chemical_potential_less_that_with_no_outer_waters_kJ_per_mol": -24.8}, {"hydrogen_bonds_given_to_the_outer_waters": 0, "hydrogen_bonds_taken_from_them": 8, "ωB97M-V_charge_on_them_e": -0.53, "ωB97M-V_chemical_potential_less_that_with_no_outer_waters_kJ_per_mol": -19.6}, {"hydrogen_bonds_given_to_the_outer_waters": 0, "hydrogen_bonds_taken_from_them": 8, "ωB97M-V_charge_on_them_e": -0.59, "ωB97M-V_chemical_potential_less_that_with_no_outer_waters_kJ_per_mol": -25.5}]}, {"species": "[Fe(C₂O₄)(H₂O)₄]", "spin": "quintet", "spins_tried": ["quintet"], "ωB97M-V_⟨S²⟩": 6.006, "coordination_number": 6, "shape": "octahedral", "opposite_each_other": ["H₂O and H₂O", "H₂O and carboxyl O of C₂O₄", "H₂O and carboxyl O of C₂O₄"], "bonds_to_the_centre": [{"donor": "carboxyl O of C₂O₄", "B3LYP-D4_lengths_Å": [2.066, 2.137], "ωB97M-V_bond_orders": [0.22, 0.17]}, {"donor": "H₂O", "B3LYP-D4_lengths_Å": [2.164, 2.167, 2.188, 2.189], "ωB97M-V_bond_orders": [0.15, 0.15, 0.14, 0.14]}], "ωB97M-V_charges_e": {"Fe": 1.42, "C₂O₄": -1.76, "H₂O, on average": 0.08}, "ωB97M-V_spin_on_the_centre": 3.78, "most_positive_proton": {"on": "O", "ωB97M-V_charge_e": 0.434, "B3LYP-D4_bond_length_Å": 0.971}, "ωB97M-V_levels_eV": {"highest filled": -8.383, "lowest empty": 0.501}, "ωB97M-V_dipole_D": 29.46, "ωB97M-V_SMD_solvation_energy_kJ_per_mol": -378.6, "B3LYP-D4_zero_point_energy_kJ_per_mol": 320.3, "symmetry_number": 2, "searched": {"relaxations by the learned potential": 660, "constitutions ranked by DFT": 86, "forms that DFT began to relax": 11}, "other_forms": [{"form": "[Fe(C₂O₄)(H₂O)₅]", "spin": "quintet", "shape": "pentagonal bipyramidal", "donors": {"carboxyl O of C₂O₄": 2, "H₂O": 5}, "free_energy_above_it_with_no_outer_waters_kJ_per_mol": {"ωB97M-V": 26.2, "PBE0-D3(BJ)": 30.6, "r²SCAN-D4": 25.1, "LC-ωPBE-D3(BJ)": 33.4}}, {"form": "[Fe(C₂O₄)(H₂O)₃]", "spin": "quintet", "shape": "trigonal bipyramidal", "donors": {"carboxyl O of C₂O₄": 2, "H₂O": 3}, "free_energy_above_it_with_no_outer_waters_kJ_per_mol": {"ωB97M-V": 13.7, "PBE0-D3(BJ)": 8.3, "r²SCAN-D4": 13.3, "LC-ωPBE-D3(BJ)": 7.4}}], "B3LYP-D4_harmonic_wavenumbers_cm⁻¹": "44 50 53 68 86 97 107 110 113 119 132 140 154 166 208 218 261 282 286 306 323 335 341 346 356 482 492 502 506 518 525 576 770 857 894 1328 1437 1570 1578 1579 1582 1650 1660 3751 3756 3756 3757 3828 3831 3833 3833", "B3LYP-D4_atoms_Å": "Fe 0.000 0.000 0.000; O 1.003 1.239 -3.818; C 0.590 0.746 -2.757; O 0.937 1.089 -1.582; C -0.467 -0.419 -2.817; O -0.840 -0.866 -1.677; O -0.866 -0.825 -3.915; O 1.649 -1.434 0.110; O -1.095 -1.255 1.381; O 1.034 1.085 1.565; O -1.587 1.493 0.217; H 1.729 -1.971 0.915; H 2.540 -1.090 -0.061; H -1.729 -0.828 1.980; H -0.596 -1.879 1.932; H 1.999 0.977 1.586; H 0.878 2.043 1.594; H -2.088 1.508 1.048; H -1.342 2.417 0.047", "its_clusters_with_outer_waters": [{"hydrogen_bonds_given_to_the_outer_waters": 8, "hydrogen_bonds_taken_from_them": 6, "ωB97M-V_charge_on_them_e": 0.1, "B3LYP-D4_bonds_to_the_centre_Å": {"carboxyl O of C₂O₄": [2.118, 2.156], "H₂O": [2.125, 2.172, 2.185, 2.211]}, "ωB97M-V_chemical_potential_less_that_with_no_outer_waters_kJ_per_mol": -18.0}], "the_first_cluster's_B3LYP-D4_atoms_Å": "Fe 0.000 0.000 0.000; O 0.712 1.105 -3.914; C 0.411 0.525 -2.858; O 1.088 0.531 -1.784; C -0.922 -0.288 -2.765; O -1.226 -0.670 -1.592; O -1.583 -0.507 -3.796; O 1.140 -1.819 0.328; O -1.356 -0.614 1.516; O 1.514 1.056 1.169; O -1.024 1.960 0.009; H 0.815 -2.293 1.130; H 2.083 -1.597 0.490; H -1.671 0.122 2.088; H -1.027 -1.349 2.082; H 2.367 0.559 1.126; H 1.654 1.916 0.700; H -1.418 2.101 0.899; H -0.321 2.640 -0.091; O -1.842 -4.728 1.471; H -2.680 -4.230 1.280; H -2.108 -5.464 2.043; O -3.956 -1.926 -3.788; H -3.088 -1.455 -3.811; H -3.754 -2.834 -4.059; O 0.636 1.882 3.659; H 1.023 1.533 2.821; H 0.798 1.192 4.320; O -0.185 -2.871 2.481; H -0.774 -3.621 2.197; H 0.165 -3.105 3.353; O 3.802 0.616 -1.743; H 4.108 1.533 -1.675; H 2.817 0.683 -1.823; O -1.880 1.810 2.650; H -1.032 1.914 3.153; H -2.583 2.185 3.201; O 3.605 -0.594 0.667; H 3.846 -0.180 -0.203; H 4.433 -0.764 1.139; O 1.357 3.365 -0.286; H 1.545 4.249 0.061; H 1.634 3.380 -1.239; O -3.803 -1.478 -1.025; H -2.870 -1.184 -1.142; H -4.052 -1.745 -1.937; O -1.153 0.095 -6.470; H -1.245 -0.079 -5.506; H -1.909 -0.359 -6.871; O 2.033 3.395 -2.952; H 1.659 2.581 -3.363; H 2.991 3.320 -3.082; O -4.106 -3.327 0.922; H -3.984 -2.653 0.201; H -4.400 -2.820 1.694"}], "run_times": ["a search by a learned potential (OrbMol-v2, with a cheap continuum), with single points by B3LYP-D4 in C-PCM water in PySCF, 3 runs (3 to 22 atoms): 18 to 228 s each on 8 vCPUs (AMD EPYC).", "relaxation of the likeliest forms by B3LYP-D4 in C-PCM water, in PySCF, 2 runs (19 to 22 atoms): 346 to 1,075 s each on 8 vCPUs (AMD EPYC).", "a search by a learned potential (OrbMol-v2, with a cheap continuum), with single points and forces by B3LYP-D4 in C-PCM water in PySCF (22 atoms): 222 s on 8 vCPUs (AMD EPYC).", "relaxation of the likeliest forms by B3LYP-D4 in C-PCM water, in PySCF, 2 runs (3 to 6 atoms): 17 to 27 s each on 4 vCPUs (AMD EPYC).", "vibrations by B3LYP-D4 in C-PCM water, in PySCF, 2 runs (3 to 6 atoms): 5 to 36 s each on 4 vCPUs (AMD EPYC).", "def2-TZVPD single points in PySCF, in four functionals in SMD water, and in ωB97M-V also in C-PCM and a vacuum, 12 runs (3 to 22 atoms): 11 to 1,623 s each on 4 vCPUs (AMD EPYC).", "vibrations by B3LYP-D4 in C-PCM water, in PySCF, 6 runs (16 to 22 atoms): 232 to 991 s each on 16 vCPUs (AMD EPYC).", "a search of outer waters by a learned potential (OrbMol-v2, with a cheap continuum), 7 runs (42 to 55 atoms): 415 to 1,347 s each on 32 vCPUs (AMD EPYC, Intel Xeon).", "relaxation with outer waters by B3LYP-D4 in C-PCM water, in PySCF, 6 runs (42 to 55 atoms): 591 to 2,362 s each on 16 vCPUs (AMD EPYC, Intel Xeon).", "vibrations with outer waters by B3LYP-D4 in C-PCM water, in PySCF, 16 runs (42 to 55 atoms): 1,340 to 2,721 s each on 32 vCPUs (AMD EPYC, Intel Xeon).", "def2-TZVPD single points in PySCF, in three functionals in SMD water, 6 runs (42 to 55 atoms): 539 to 1,349 s each on 16 vCPUs (AMD EPYC, Intel Xeon).", "a search by a learned potential (OrbMol-v2, with a cheap continuum), with single points by B3LYP-D4 in C-PCM water in PySCF (22 atoms): 312 s on 16 vCPUs (Intel Xeon).", "relaxation of the likeliest forms by B3LYP-D4 in C-PCM water, in PySCF, 2 runs (22 atoms): 590 to 1,527 s each on 16 vCPUs (AMD EPYC, Intel Xeon).", "a search by a learned potential (OrbMol-v2, with a cheap continuum), with single points and forces by B3LYP-D4 in C-PCM water in PySCF, 2 runs (22 to 25 atoms): 856 to 1,155 s each on 16 vCPUs (AMD EPYC).", "relaxation with outer waters by B3LYP-D4 in C-PCM water, in PySCF (55 atoms): 1,385 s on 32 vCPUs (AMD EPYC).", "def2-TZVPD single points in PySCF, in three functionals in SMD water (55 atoms): 1,107 s on 32 vCPUs (AMD EPYC)."]}